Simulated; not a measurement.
{"formula": "Tl2Pd3PtS6", "space_group": "P-3m1", "property": "electric field gradients and quadrupole couplings", "method": {"name": "r²SCAN", "program": "dft", "known_error": "In our tests on 74 crystals, 83 quadrupole couplings of various elements lay typically 10% from the measured ones, and within 25% four times in five, though small ones can be far off."}, "notes": ["The gradients are for atoms at rest. Vzz is the tensor's principal value of largest size. A coupling is the size of eQVzz/h, for the isotope's tabulated quadrupole moment Q (Stone, IAEA, INDC(NDS)-0833, 2021).", "Spin–orbit coupling is left out, which can move the gradients at and beside Tl and Pt. In our tests it moved some heavy elements' by next to nothing, and Bi's in Bi₂Se₃ by over half.", "We haven't compared a gradient at Tl with measurement, so the known error doesn't cover it."], "caution": "Some of these results are doubtful; see the notes after them.", "values": {"sites": {"Tl": {"Vzz_1e21_V_per_m2": -17.1, "asymmetry": 0.0}, "Pd": {"Vzz_1e21_V_per_m2": null}, "Pt": {"Vzz_1e21_V_per_m2": null}, "S": {"Vzz_1e21_V_per_m2": -5.13, "asymmetry": 0.52, "Vzz_axis": "at 52° to its shortest bond (to Pd)", "isotope": "33S", "quadrupole_coupling_size_MHz": 8.61, "highest_NQR_line_MHz": 4.5}}}, "structure": {"cell": {"a": 7.066, "c": 6.127}, "sites": [["Tl", "2d", "1/3", "2/3", 0.3802], ["Pd", "3e", 0.5, 0, 0], ["Pt", "1a", 0, 0, 0], ["S", "6i", 0.1691, 0.8309, 0.8033]], "relaxed_in": "r²SCAN", "starting_structure": "a calculated one from the Open Quantum Materials Database"}, "ground_state": {"method": "r²SCAN", "program": "dft", "energy_above_hull_meV_per_atom": 0, "magnetic_order": "none"}, "notes_on_the_results": {"notes": ["In 10²¹ V/m², Vzz comes out as −1.44 (asymmetry 0.31) at Pd and +7.17 (asymmetry 0.00) at Pt. That isn't given as a value, since it's what is left of large parts that cancel, on which our codes have disagreed.", "By Löwdin's projections, S's p orbital along the axis of Vzz holds 1.58 electrons, and the two across it 1.45 each on average. These counts move charge from anions to cations, so they compare only between sites with like neighbours, and to about 0.03 electron. In our tests an imbalance of under 0.2 electron followed the gradient poorly.", "The remaining notes are on the crystal's structure and ground state.", "Without spin–orbit coupling, a narrow gap in r²SCAN of a compound of Sb, Te, Hg or Tl can be too wide as well as too narrow."]}, "run_times": {"this_property": ["r²SCAN single point with electric field gradients (12 atoms, 162 k-points): 15 s on 4 vCPUs (Intel Xeon).", "r²SCAN single point (12 atoms, 162 k-points): 27 s on 4 vCPUs (Intel Xeon).", "Together these used 2.8 vCPU-minutes."]}}